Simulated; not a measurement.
{"formula": "HfCoAl4", "space_group": "Pmma", "property": "electric field gradients and quadrupole couplings", "method": {"name": "r²SCAN", "program": "dft", "known_error": "In our tests on 74 crystals, none a known magnet or with a U, 83 quadrupole couplings lay typically 10% from the measured ones, but small ones can be far off, and in four salts with nearly degenerate d orbitals Fe's Mössbauer splittings were mostly 1.6 to 3 times too large."}, "notes": ["The gradients are for atoms at rest. Vzz is the tensor's principal value of largest size. A coupling is the size of eQVzz/h, for the isotope's tabulated quadrupole moment Q (Stone, IAEA, INDC(NDS)-0833, 2021). A site's number counts its element's sites in the structure's order.", "Spin–orbit coupling is left out, which can move the gradients at and beside Hf. In our tests it moved some heavy elements' by next to nothing, and Bi's in Bi₂Se₃ by over half.", "The gradients are those of the magnetic state, whose order, uneven filling of the orbitals or slight distortion can give a site a gradient or an asymmetry that the structure's symmetry forbids. Where it makes a site's atoms differ, the largest is given. An NQR line leaves out the hyperfine field of that order, which would split it.", "The remaining notes are on the crystal's structure and ground state.", "r²SCAN puts the magnetic metals Cr, Fe and Co too low in energy beside many of their compounds, so one that has been made can seem unstable, most of all where that element is among its competing phases."], "caution": "Some of these results are doubtful; see the notes after them.", "values": {"sites": {"Hf": {"Vzz_1e21_V_per_m2": 15.3, "asymmetry": 0.71, "isotope": "177Hf", "quadrupole_coupling_size_MHz": 1248, "highest_NQR_line_MHz": 253}, "Co": {"Vzz_1e21_V_per_m2": -2.7, "asymmetry": 0.16, "isotope": "59Co", "quadrupole_coupling_size_MHz": 27.4, "highest_NQR_line_MHz": 5.86}, "Al1": {"Vzz_1e21_V_per_m2": -4.06, "asymmetry": 0.17, "Vzz_axis": "towards a neighbouring Co", "isotope": "27Al", "quadrupole_coupling_size_MHz": 14.4, "highest_NQR_line_MHz": 4.29}, "Al2": {"Vzz_1e21_V_per_m2": 1.9, "asymmetry": 0.5, "Vzz_axis": "along a", "isotope": "27Al", "quadrupole_coupling_size_MHz": 6.72, "highest_NQR_line_MHz": 1.93}, "Al3": {"Vzz_1e21_V_per_m2": 1.54, "asymmetry": 0.39, "Vzz_axis": "at 83° to its shortest bond (to Co)", "isotope": "27Al", "quadrupole_coupling_size_MHz": 5.48, "highest_NQR_line_MHz": 1.6}}}, "structure": {"cell": {"a": 7.461, "b": 3.848, "c": 6.478}, "sites": [["Hf", "2e", 0.25, 0, 0.3857], ["Co", "2e", 0.25, 0, 0.7973], ["Al", "2a", 0, 0, 0], ["Al", "2f", 0.25, 0.5, 0.0485], ["Al", "4j", 0.0656, 0.5, 0.6849]], "relaxed_in": "r²SCAN", "starting_structure": "a calculated one from the Alexandria database"}, "ground_state": {"method": "r²SCAN", "program": "dft", "energy_above_hull_meV_per_atom": 124, "magnetic_order": "ferromagnetic"}, "notes_on_the_results": {"notes": ["By Löwdin's projections, Al1's p orbital along the axis of Vzz holds 0.83 electrons, and the two across it 0.71 each on average; Al2's p orbital along the axis of Vzz holds 0.68 electrons, and the two across it 0.81 each on average; Al3's p orbital along the axis of Vzz holds 0.73 electrons, and the two across it 0.80 each on average. These counts move charge from anions to cations, so they compare only between sites with like neighbours, and to about 0.03 electron. In our tests an imbalance of under 0.2 electron followed the gradient poorly.", "At Hf and Co, a coarser mesh of k-points may change the gradient by up to a quarter, or by 0.04 × 10²¹ V/m² where it is small.", "The remaining notes are on the crystal's structure and ground state.", "DFT often gives a metal weak moments that the real one lacks, so this one's may not be real."]}, "run_times": {"this_property": ["r²SCAN single point with electric field gradients, 2 runs (12 atoms, spin-polarised): 69 s (480 k-points) and 1.8 min (1,008 k-points) on 16 vCPUs (Intel Xeon).", "r²SCAN single point (12 atoms, 480 k-points, spin-polarised): 68 s on 16 vCPUs (Intel Xeon).", "Together these used 65 vCPU-minutes."]}}